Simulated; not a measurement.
{"fragment": "AlI2", "formula": "AlI2", "covered_by": "Cl*, 6 in the cell, or 6.6 a nm²", "face": "CoAl(110)", "about": "Part of a network of reactions for the thermal atomic layer deposition of CoAl on itself. The slab was cut from the crystal at rev-vdW-DF2's lattice (a = 2.839 Å), and is 6.2 Å thick, with its lowest 50% of atoms held and Al and Co outermost. It's the face that NiAl and RhAl have lowest in rev-vdW-DF2, and its surface energy is 5% above that of CoAl's own lowest, (210), at the middle of the film's range of chemical potentials. In rev-vdW-DF2's tests of this slab with Cl, CO and an adatom, a finer k-mesh than the energies' moved an energy of adsorption by up to 0.02 eV (0.8%), a wider cell (where the site was the same) by 0.006 eV (0.3%), and more held layers by 0.04 eV (1.9%), where the percentages are of those energies' mean size. The clean slab has no moment in rev-vdW-DF2, but r²SCAN+rVV10 has a magnetic state that is 41 meV an atom lower, which isn't used.", "method": "Plane-wave PAW DFT in our DFT code. rev-vdW-DF2 made the structures and vibrations, from starts that learned potentials proposed, and r²SCAN+rVV10, optB88-vdW and RPBE are single points on those structures. optB88-vdW is close kin to rev-vdW-DF2, so their agreement shows little. RPBE has no dispersion, so it binds large fragments too weakly, to the slab and to each other. A star marks what is adsorbed. Energies are electronic, with no zero-point energy unless they say so. PET-MAD ran with D3 dispersion. The slab is Al32Co32, with its lowest 32 atoms held, in a cell of 0.91 nm² by 22.5 Å, with a dipole correction. Its k-mesh is 2×2 shifted for structures and 3×3 shifted for energies, which are extrapolated from a Gaussian smearing of 0.2 eV. Each energy had a search for lower electronic states. rev-vdW-DF2's also tested for a magnet, and the other methods have spin only where it found one. In a bond or a structure the slab's atoms are marked (s) and the layer's (l), and z is from the slab's highest atom under the layer alone. Atoms count as bonded within 1.22 times the sum of their covalent radii plus 0.1 Å, and hollows of different stacking aren't told apart. Wavenumbers are with the slab held still, so by the reduced mass the stretch of a bond to one of its atoms is too low, by up to about half where that atom is much the lighter. The layer is held still too, so the stretch of a heavy atom's bond to one of its light atoms can be several times too low. The layer's copies are spectators, and whatever the equation names is added to them. Every structure has that same count, which stay whole on the slab but are arranged anew, and its energy is taken against the layer alone, as its own search arranged it, which needn't be the lowest way. What is added can squeeze the spectators into the rest of a small cell, which can cost more than on a wide face at this coverage. Only a metal atom that is added, bare or in a complex, may bond to spectators, and not if one of its ligands is their like. Any other bond to one counts as another species, and so as another step. Whether such a layer would form, or last at a process's temperature, isn't tested here.", "the_layer_alone_in_rev-vdW-DF2": {"copies_by_their_bonds": {"Cl to 2 Al and 1 Co": 2, "Cl to 1 Al and 2 Co": 2, "Cl to 1 Al and 1 Co": 2}}, "known_errors": ["Against 9 binding energies of H, O and small molecules on Ru, Rh and Ir, derived from measurements, the mean absolute error was 0.33 eV (29% of the mean size) in rev-vdW-DF2, 0.49 (43%) in r²SCAN+rVV10, 0.33 (29%) in optB88-vdW and 0.29 (25%) in RPBE. In rev-vdW-DF2, all of them were too strong. RPBE's error is mostly that of NH₃ and two alkanes, which it binds too weakly or not at all. In rev-vdW-DF2, 7 differences between them of over 0.2 eV (0.61 on average) were 25% off, and 100% had the right sign. So rev-vdW-DF2 missed our pass mark (0.2 eV and 25%, with differences under 50% off and 85% right in sign). Trends between faces are barely tested. No measured case had a halogen, a precursor or a large ligand, or was on Mo or a compound.", "In all 26 whole reactions that were checked against tabulated enthalpies (of metal halides, carbonyls and RuO₄), all four methods put the way from the gaseous precursor to the film too far uphill, by a mean 1.6 to 1.9 eV a molecule (47% to 57% of the mean size). Their spread doesn't show this error, and how it's shared among the steps is unknown.", "That check is of clean faces. Among spectators only two values were checked, water's binding among O on Ru and CO's barrier to burning among O on Rh (with 0.44 of a layer, against the measured 0.5), and the mean absolute error was 0.18 eV (20% of the mean size) in rev-vdW-DF2, 0.33 (37%) in r²SCAN+rVV10, 0.18 (21%) in optB88-vdW and 0.27 (30%) in RPBE. These are too few for a pass.", "A lower arrangement may exist. A fragment that is no step's reactant has seldom had such a start.", "Of 161 random states and tops on covered faces, a search twice as long from another seed found one lower by over 0.1 eV for 29 (18%), by 1.12 eV at most, and only a higher one for 25. It found one for 1 of the 2 that had none.", "In 14 random cases with no spin in the narrower cells, VASP's r²SCAN+rVV10 gave the saddles' heights over their two ends within 0.008 eV of this program's on average (1.0% of their mean size), and 0.04 eV at worst."], "search": "The learned potential PET-MAD relaxed 72 starts, and then 32 changes to the lowest. One more had DFT's state on the clean face, held while the spectators settled. Some were set aside, as a spectator rose out of contact with the slab (8 starts); it broke up (5 starts). Another learned potential relaxed the lowest again. DFT relaxed 6 of the proposed structures.", "reaction": "Al(solid) + 2 HI(g) → AlI2* + H2(g)", "its_energy_eV": {"covered": {"rev-vdW-DF2": -3.41, "r²SCAN+rVV10": -3.52, "optB88-vdW": -3.61, "RPBE": -2.16, "range": "1.45 eV, 46% of their mean size (0.20 eV without RPBE)", "signs": "agree"}, "clean": {"rev-vdW-DF2": -4.6, "r²SCAN+rVV10": -4.96, "optB88-vdW": -4.67, "RPBE": -3.71}}, "rise_from_the_clean_face_eV": {"rev-vdW-DF2": 1.19, "r²SCAN+rVV10": 1.43, "optB88-vdW": 1.06, "RPBE": 1.55, "range": "0.49 eV, 37% of their mean size (0.37 eV without RPBE)", "signs": "agree"}, "in_rev-vdW-DF2": {"bonded": "Al to 1 Al and 1 Co; I to 1 Al and 1 Co; Al to a spectator's Cl", "bonded_on_the_clean_face": "Al to 2 Al and 2 Co; I to 2 Al and 2 Co", "bonds_to_the_slab_Å": {"Al1–Co(s)": [2.33], "Al1–Al(s)": [3.0], "I3–Co(s)": [2.64], "I3–Al(s)": [3.17]}, "own_bonds_Å": {"Al1–I2": 2.53, "Al1–I3": 2.84}, "bader_charge_e": 0.84, "bader_charges_e": {"Al1": 1.93, "I2": -0.66, "I3": -0.44}, "work_function_eV": {"the_layer_alone": 5.31, "with_it": 5.59}, "wavenumbers_cm-1": "36 45 48 67 96 98 177 295 372", "to_the_nearest_spectators_Å": ["Al1–Cl(l) 2.26", "I2–Cl(l) 3.61", "I3–Cl(l) 3.74"], "structure_Å": "Al1 0.00 0.00 2.12; I2 1.44 -0.66 4.09; I3 -1.99 -2.00 2.44; Al(s) -0.78 2.16 0.18; Co(s) 0.04 -0.12 -0.21; Al(s) -2.42 -0.11 -0.07; Co(s) -1.65 -2.44 -0.14; Cl(l) -0.87 2.00 2.70; Cl(l) 4.00 0.28 1.73; Cl(l) 1.18 -3.88 1.80"}, "doubts": ["Some of these results are doubtful; see the notes after them."], "notes_on_the_results": {"doubts": ["In rev-vdW-DF2 1 of 6 starts of AlI2* didn't stay as they were. The lowest of those became AlI* + I*, 0.14 eV below the given state, which may be short-lived.", "AlI2* on the clean face is 0.52 eV higher in rev-vdW-DF2 in the lowest pose found with no bond past the usual limit.", "In rev-vdW-DF2 2 of 8 starts of AlI2* on the clean face didn't stay as they were. The lowest of those became AlI* + I*, 0.25 eV below the given state, which may be short-lived."]}, "run_times": ["a search for a fragment's layers with the learned potential PET-MAD (80 atoms): 1,915 s on 16 vCPUs (AMD EPYC).", "anneals by molecular dynamics, and relaxations with a learned potential, and not DFT (70 atoms): 101 s on one shared H100.", "relaxations with a learned potential, and not DFT, 2 runs (70 to 73 atoms): 1 to 3 s each on one shared H100.", "rev-vdW-DF2 relaxation of a slab in our DFT code, 10 runs (70 to 73 atoms): 36 to 166 s each on 16 vCPUs (AMD EPYC, Intel Xeon).", "rev-vdW-DF2 single point on a slab in our DFT code, with a search for lower electronic states, 3 runs (70 to 73 atoms): 55 to 773 s each on 16 vCPUs (AMD EPYC, Intel Xeon).", "a search for a fragment's poses with the learned potential PET-MAD (67 atoms): 388 s on 16 vCPUs (AMD EPYC).", "a search for a fragment's poses among spectators with the learned potential PET-MAD (73 atoms): 208 s on 16 vCPUs (Intel Xeon).", "a search for spectators' places around a held fragment with the learned potential PET-MAD (73 atoms): 95 s on 16 vCPUs (AMD EPYC).", "r²SCAN+rVV10 single point on a slab in our DFT code, with a search for lower electronic states, 2 runs (70 to 73 atoms): 139 to 274 s each on 16 vCPUs (AMD EPYC, Intel Xeon).", "optB88-vdW single point on a slab in our DFT code, with a search for lower electronic states, 2 runs (70 to 73 atoms): 33 to 79 s each on 16 vCPUs (AMD EPYC, Intel Xeon).", "RPBE single point on a slab in our DFT code, with a search for lower electronic states, 2 runs (70 to 73 atoms): 31 to 32 s each on 16 vCPUs (AMD EPYC).", "rev-vdW-DF2 force constants of an adsorbate by finite differences in our DFT code (73 atoms): 230 s on 16 vCPUs (Intel Xeon)."]}